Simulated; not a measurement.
{"formula": "CaZn(AsO4)F", "space_group": "C2/c", "property": "Seebeck coefficient against doping and temperature", "of": {"carriers": "holes"}, "method": {"name": "Boltzmann equation at a constant relaxation time, on r²SCAN's bands with spin–orbit coupling", "program": "The DFT code and BoltzTraP2 26.3.1", "known_error": "In our only tests with gaps over 1 eV in r²SCAN, on three oxides and TiCoSb, whose gaps reach 2.2 eV, it fell short of all 14 measured coefficients, typically by a third."}, "notes": ["BoltzTraP2 interpolated the bands from 263 k-points that symmetry leaves distinct, and misses further points near the edges by about 1 meV.", "Each mass is that of one parabolic band with as many holes and the same conductivity or Seebeck coefficient.", "The values without an axis are for grains of all orientations side by side. In so low a symmetry the axes are the conductivity's principal ones, which are found anew at each doping and temperature.", "While one sign of carrier conducts, the coefficient depends on how the relaxation time changes with energy, and not on its length. The second set of values has scattering in proportion to the density of states, which in doped crystals missed measurements by more, nearly always falling short, and sometimes had the wrong sign.", "Doping only moves the Fermi level in the static crystal's bands, which is crude at 10²¹ per cm³. Phonon drag and polarons are left out, and whether the crystal can be so doped or so heated isn't calculated.", "The remaining notes are on the crystal's structure and ground state.", "The gap in r²SCAN is typically 20 to 30% too narrow, by our tests."], "caution": "Some of these results are doubtful; see the notes after them.", "structure": {"cell": {"a": 6.704, "b": 9.008, "c": 7.139, "beta": 113.96}, "sites": [["Ca", "4e", 0, 0.3359, 0.25], ["Zn", "4a", 0, 0, 0], ["As", "4e", 0, 0.6801, 0.25], ["O", "8f", 0.1165, 0.2155, 0.6241], ["O", "8f", 0.1771, 0.4369, 0.9255], ["F", "4e", 0, 0.0888, 0.25]], "relaxed_in": "r²SCAN", "starting_structure": "a calculated one from the Open Quantum Materials Database"}, "values": {"net_doping_per_cm3": [1e+18, 1e+19, 1e+20, 1e+21], "seebeck_coefficient_microvolt_per_K": {"300 K": [738, 540, 344, 157], "600 K": [804, 605, 407, 210], "900 K": [832, 634, 435, 236]}, "seebeck_coefficient_with_scattering_by_density_of_states_microvolt_per_K": {"300 K": [677, 479, 286, 129], "600 K": [773, 574, 377, 186], "900 K": [809, 611, 413, 216]}, "seebeck_coefficient_by_axis_microvolt_per_K": {"best conducting": {"300 K": [745, 547, 350, 159], "600 K": [798, 600, 401, 201], "900 K": [820, 622, 423, 223]}, "second": {"300 K": [728, 530, 334, 155], "600 K": [811, 613, 415, 221], "900 K": [844, 646, 447, 249]}, "third": {"300 K": [716, 518, 322, 146], "600 K": [824, 626, 429, 240], "900 K": [868, 670, 472, 276]}}, "conductivity_over_relaxation_time_1e18_per_ohm_m_s": {"300 K": [0.0083, 0.083, 0.83, 7.8], "600 K": [0.0071, 0.071, 0.7, 6.7], "900 K": [0.006, 0.06, 0.59, 5.7]}, "conductivity_over_relaxation_time_by_axis_1e18_per_ohm_m_s": {"best conducting": {"300 K": [0.017, 0.17, 1.7, 17], "600 K": [0.015, 0.15, 1.5, 14], "900 K": [0.012, 0.12, 1.2, 11]}, "second": {"300 K": [0.0046, 0.046, 0.45, 4.0], "600 K": [0.0038, 0.038, 0.38, 3.7], "900 K": [0.0034, 0.034, 0.34, 3.3]}, "third": {"300 K": [0.0032, 0.032, 0.31, 2.6], "600 K": [0.0027, 0.027, 0.27, 2.6], "900 K": [0.0026, 0.026, 0.26, 2.6]}}, "fermi_level_below_the_valence_band_top_eV": {"300 K": [-0.16, -0.1, -0.03, 0.04], "600 K": [-0.37, -0.25, -0.13, 0.0], "900 K": [-0.6, -0.42, -0.24, -0.05]}, "conductivity_mass_in_electron_masses": {"300 K": [3.4, 3.4, 3.4, 3.6], "600 K": [4.0, 4.0, 4.0, 4.2], "900 K": [4.7, 4.7, 4.7, 4.9]}, "seebeck_mass_in_electron_masses": {"300 K": [6.7, 6.7, 6.7, 6.5], "600 K": [5.5, 5.5, 5.5, 5.2], "900 K": [4.6, 4.6, 4.6, 4.3]}, "highest_power_factor_over_relaxation_time_1e10_W_per_m_K2_s": {"300 K": 19, "600 K": 30, "900 K": 32}, "doping_at_that_power_factor_per_cm3": {"300 K": 9e+20, "600 K": 1e+21, "900 K": 1e+21}, "seebeck_coefficient_at_that_power_factor_microvolt_per_K": {"300 K": 166, "600 K": 210, "900 K": 236}, "gap_of_these_bands_eV": 4.01}, "ground_state": {"method": "r²SCAN", "program": "dft", "energy_above_hull_meV_per_atom": 11, "magnetic_order": "none"}, "notes_on_the_results": {"notes": ["The bands have a gap of 4.01 eV, against a gap of 4.01 eV without spin–orbit coupling.", "Within 0.3 eV of their top, the valence bands have maxima at a point near k = (0.39, 0, −0.4) (2 valleys) and at the zone-boundary point k = (0.5, 0.5, 0) (2 valleys, 0.12 eV lower). Here k is in the reciprocal axes of the conventional cell. Valleys with a barrier of under 15 meV between them count as one.", "The highest power factor is sought among the dopings of 10¹⁷ to 10²¹ per cm³ that give the coefficient the carriers' own sign, and leave the Fermi level within 0.5 eV of the gap. At 600 and 900 K it is still rising at one of those limits."]}, "run_times": {"this_property": ["r²SCAN+SOC single point with band energies, 3 runs (16 atoms, 48 k-points): from 23 s (bands at 63 k-points) to 71 s (bands at 207 k-points) on 16 vCPUs (Intel Xeon), summing to 1.9 min.", "BoltzTraP2, band interpolation and Boltzmann transport (16 atoms, 11 bands, 263 irreducible k-points): 9 s on 4 vCPUs (AMD EPYC).", "BoltzTraP2, band interpolation and search for valleys (16 atoms, 11 bands, 263 irreducible k-points): 4 s on 4 vCPUs (AMD EPYC).", "Together these used 32 vCPU-minutes."]}}